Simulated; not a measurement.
{"formula": "C14H14CuN4O8", "space_group": "P-1", "property": "Bader charges", "method": {"name": "r²SCAN+rVV10, with Bader's analysis of the density", "program": "our DFT code", "known_error": "In our tests on over 100 crystals, our DFT code's and VASP's mean charges of an element differed by 0.01 e in the median, and by about 0.3 e at most, in perchlorates, where our DFT code's match a calculation with all the electrons."}, "notes": ["Sites are numbered by element in the order of the structure's list, and are given only where an element's atoms differ by 0.05 e or more.", "A Bader charge is not an oxidation state: in a salt it's usually smaller, and in an alloy it also counts how the atoms share the space.", "Our own script averages the atoms' charges, and gives any maximum of the density on a bond between two like atoms of a non-metal or metalloid to those atoms.", "The remaining notes are on the crystal's structure and ground state.", "r²SCAN binds monovalent Cu in oxides too weakly against divalent Cu and the metal, by about 0.1 eV for each Cu atom in our test against measurement. So it makes Cu₂O unstable against CuO and Cu, though the real one is stable.", "Without a U, the gap in r²SCAN+rVV10 of a compound with moments on an open d shell can be several times too narrow.", "r²SCAN+rVV10 can choose the wrong magnetic order, or give one to a crystal that really has none."], "caution": "The crystal's structure or ground state is in some doubt; see the notes after the results.", "values": {"mean_charges_e": {"Cu": 1.21, "C": 0.86, "O": -1.25, "N": -1.34, "H": 0.15}, "charges_of_unlike_sites_e": {"C1": 1.76, "C2": 1.76, "C3": 1.08, "C4": 0.3, "C5": 0.3, "C6": 0.4, "C7": 0.39, "O1": -1.26, "O2": -1.27, "O3": -1.22, "O4": -1.23, "H1": 0.22, "H2": 0.19, "H3": 0.14, "H4": 0.12, "H5": 0.18, "H6": 0.12, "H7": 0.1}, "mean_basin_volumes_Å3": {"Cu": 11.4, "C": 7.8, "O": 15.8, "N": 10.6, "H": 4.9}}, "structure": {"cell": {"a": 7.119, "b": 7.544, "c": 8.437, "alpha": 111.13, "beta": 95.04, "gamma": 116.99}, "sites": [["Cu", "1a", 0, 0, 0], ["C", "2i", 0.1849, 0.8197, 0.7666], ["C", "2i", 0.2164, 0.4227, 0.0155], ["C", "2i", 0.3048, 0.7124, 0.4204], ["C", "2i", 0.3371, 0.7294, 0.7257], ["C", "2i", 0.3635, 0.6757, 0.1307], ["C", "2i", 0.3641, 0.2278, 0.5948], ["C", "2i", 0.379, 0.2211, 0.4337], ["O", "2i", 0.0568, 0.8036, 0.6467], ["O", "2i", 0.0992, 0.3519, 0.8645], ["O", "2i", 0.2035, 0.9032, 0.9333], ["O", "2i", 0.2333, 0.3069, 0.089], ["N", "2i", 0.4143, 0.7421, 0.5734], ["N", "2i", 0.4381, 0.7326, 0.3175], ["H", "2i", 0.1402, 0.6817, 0.3858], ["H", "2i", 0.2316, 0.2056, 0.6537], ["H", "2i", 0.2697, 0.752, 0.1141], ["H", "2i", 0.2466, 0.5554, 0.7018], ["H", "2i", 0.2617, 0.1972, 0.3269], ["H", "2i", 0.4834, 0.8209, 0.8402], ["H", "2i", 0.5082, 0.74, 0.0854]], "relaxed_in": "r²SCAN+rVV10", "starting_structure": "a measured one from the Crystallography Open Database"}, "ground_state": {"method": "r²SCAN+rVV10", "program": "our DFT code", "energy_above_hull_meV_per_atom": 216, "magnetic_order": "ferromagnetic", "kind_of_order_is_decided_in_this_method": false}, "notes_on_the_results": {"notes": ["The remaining notes are on the crystal's structure and ground state.", "The magnetic order is undecided, since the lowest states are too close to rank with confidence. The spins lie 7.1 Å or more apart and hardly couple, so they would be paramagnetic at all but the lowest temperatures.", "The gap depends on the order: in r²SCAN+rVV10 and on the same k-points, another state, with opposed spins and no net moment, has a gap that is 0.07 eV wider."]}, "run_times": {"this_property": ["Our DFT code, r²SCAN+rVV10 single point with Bader charges (41 atoms, 120 k-points, spin-polarised): 79 s on 16 vCPUs (AMD EPYC)."]}}